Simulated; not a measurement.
{"formula": "Ba2SiTe2S2", "space_group": "P2_1/m", "property": "large polarons", "method": {"name": "r²SCAN+rVV10, by Fröhlich's model and Feynman's solution of it, from the band masses, the Born charges and the vibrations at Γ, with the response to a field in r²SCAN", "program": "dft", "known_error": "In our tests on six simple semiconductors and halides, the electrons' coupling lay within 20% of the value that follows from measurements in five (listed by Devreese, arXiv:cond-mat/0004497) and was half of it in CuCl (whose measured phonon we took from memory), and holes, edges of d or f bands and compounds of Pb, Bi or Po weren't tested."}, "notes": ["Spin–orbit coupling is left out. Where an edge is made of the levels of Te, other than s levels, it can change that carrier's mass severalfold, and the other values change with the mass.", "Masses are in electron masses, at the polar phonons' energy from each band edge, and α is the Fröhlich coupling. The model leaves out short-range forces, which can trap a carrier whatever its α.", "Here k is in the reciprocal vectors of the cell that is given.", "The remaining notes are on the crystal's structure and ground state.", "The gap in r²SCAN+rVV10 is typically 20 to 30% too narrow, by our tests.", "With spin–orbit coupling a gap in r²SCAN+rVV10 is usually too narrow, so it needn't be nearer the real one than the gap without."], "values": {"electron_frohlich_coupling": 1.95, "electron_polaron_binding_meV": 40, "electron_polaron_mass_m_e": 0.89, "hole_frohlich_coupling": 1.98, "hole_polaron_binding_meV": 42, "hole_polaron_mass_m_e": 0.99, "mean_longitudinal_polar_phonon_meV": 20}, "structure": {"cell": {"a": 7.223, "b": 6.99, "c": 9.173, "beta": 108.55}, "sites": [["Ba", "2e", 0.2069, 0.25, 0.0474], ["Ba", "2e", 0.2251, 0.25, 0.5578], ["Si", "2e", 0.7971, 0.25, 0.2035], ["Te", "2e", 0.6079, 0.25, 0.3906], ["Te", "2e", 0.6268, 0.25, 0.9188], ["S", "4f", 0.0148, 0.5082, 0.7459]], "relaxed_in": "r²SCAN+rVV10", "starting_structure": "a calculated one from the Open Quantum Materials Database"}, "ground_state": {"method": "r²SCAN+rVV10", "program": "dft", "energy_above_hull_meV_per_atom": 0, "magnetic_order": "none"}, "notes_on_the_results": {"notes": ["ε∞ is 5.52 and ε₀ is 10.6, and 1/ε∞ − 1/ε₀, as a mean over directions, is 0.0869. The longitudinal polar modes that screen most lie between 10 and 50 meV. One mean stands for them only roughly.", "Electrons, at the zone-boundary point k = (0.5, 0, 0): the conductivity mass is 0.57, and α uses ⟨√m⟩² = 0.67. Summed over the polar modes, α is 1.95, and with a mean phonon of 20 meV the length √(ħ/2mω) is 16.8 Å. The polaron is bound by 40.2 meV, and its mass is 0.89. With the band's anisotropy, the coupling is taken to add to the polaron's mass as α = 2.28 would in a round band. By direction and band, the masses run from about 0.28 to 1.6 or more, so one mass stands for them only roughly.", "Holes, at Γ: the conductivity mass is 0.61, and α uses ⟨√m⟩² = 0.72. Summed over the polar modes, α is 1.98, and with a mean phonon of 20 meV the length √(ħ/2mω) is 16.0 Å. The polaron is bound by 41.5 meV, and its mass is 0.99. With the band's anisotropy, the coupling is taken to add to the polaron's mass as α = 2.47 would in a round band. By direction and band, the masses run from about 0.29 to 1.8 or more, so one mass stands for them only roughly."]}, "run_times": {"this_property": ["r²SCAN+rVV10 finite-difference Γ-point phonons with their ground state (14 atoms, 36 k-points): 3.1 min on 16 vCPUs (Intel Xeon).", "r²SCAN DFPT permittivity and Born charges with their ground state (14 atoms, 36 k-points, further k-points of its own for the field's response): 42 s on 16 vCPUs (AMD EPYC).", "r²SCAN+rVV10 single point with band energies, 2 runs (14 atoms, 24 k-points, bands at 105 k-points): 12 to 29 s each on 16 vCPUs.", "Together these used 73 vCPU-minutes."]}}